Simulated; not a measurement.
{"formula": "Cu2HgGeSe3S", "space_group": "Cm", "property": "phonon spectrum", "method": {"name": "harmonic phonons by finite displacements in r²SCAN", "program": "The DFT code for the forces and phonopy 4.13 for the dynamical matrices, with our own scripts for the force constants, their interpolation and the sums", "known_error": "In our tests on crystals that r²SCAN makes metals without moments, the entropy at 298 K was typically 2% from the measured one and at worst 13% too low (13 crystals), the highest optical frequency at Γ, without any longitudinal shift, typically 4% and at worst 14% (14), and the zone's boundary wasn't tested. Those tests had phonopy's usual interpolation, and not this one, which hasn't been tested against measurement. It's least sure for the softest sound waves, which it can make too stiff or too soft, and so for the displacements, above all in layers, chains or molecules."}, "notes": ["The force constants are from frozen waves at 6 distinct wavevectors, on a superlattice that is at least 11 Å across.", "The electrons are smeared by 0.15 eV, which weakens any anomaly that comes from the Fermi surface.", "The sums over the modes are given whether or not the crystal survives to each temperature, and leave out anharmonicity, thermal expansion and the electrons' part.", "The k-points can move a metal's low modes far: in our tests a denser mesh raised one by half in one metal, and made a large imaginary one real in another.", "An instability that the Fermi surface causes between the calculated wavevectors could be missed, as could a weak one to a uniform strain.", "The Debye temperature is that of a Debye spectrum with the same mean frequency, and can lie far from the usual one, which rests on the sound waves.", "Wavevectors q are in the reciprocal axes of the conventional cell. After ≡ comes the shortest equivalent one.", "The values leave out spin–orbit coupling.", "The remaining notes are on the crystal's structure and ground state.", "r²SCAN puts Cu's and Ag's filled d levels too high, so such a compound's gap is typically 0.6 to 1.1 eV too narrow, and can close."], "caution": "Some of these results are doubtful; see the notes after them.", "values": {"has_imaginary_modes": false, "highest_frequency_cm-1": 342, "optical_frequencies_at_gamma_cm-1": [36, 39, 50, 67, 93, 93, 128, 129, 141, 172, 173, 175, 177, 182, 184, 208, 248, 249, 260, 283, 336], "frequencies_at_zone_boundary_cm-1": {"q = (0, 0, 1/2)": [30, 33, 40, 51, 53, 61, 81, 86, 108, 114, 138, 141, 162, 168, 174, 175, 185, 188, 210, 244, 251, 270, 289, 342], "q = (1, 0, 1/2)": [33, 35, 36, 45, 54, 62, 73, 80, 119, 128, 129, 147, 157, 161, 174, 179, 184, 188, 210, 251, 253, 263, 291, 341], "q = (1/2, 1/2, 1/2)": [34, 39, 45, 58, 62, 72, 81, 87, 112, 121, 130, 135, 159, 161, 176, 180, 186, 189, 205, 244, 257, 263, 290, 342], "q = (1, 0, 0) ≡ (0, 1, 0)": [34, 34, 37, 42, 54, 60, 78, 80, 119, 126, 130, 148, 156, 161, 176, 178, 183, 191, 214, 244, 246, 270, 286, 339], "q = (1/2, 1/2, 0)": [34, 39, 44, 56, 65, 71, 85, 88, 105, 118, 131, 142, 154, 161, 177, 181, 187, 189, 207, 239, 257, 270, 287, 338]}, "dispersion_cm-1": {"(ζ, 0, 0)": {"ζ = 0": [0, 0, 0, 36, 39, 50, 67, 93, 93, 128, 129, 141, 172, 173, 175, 177, 182, 184, 208, 248, 249, 260, 283, 336], "ζ = 1/4*": [23, 24, 36, 41, 48, 60, 66, 91, 92, 130, 131, 141, 168, 169, 175, 177, 185, 186, 207, 250, 250, 262, 284, 336], "ζ = 1/2*": [32, 34, 41, 47, 61, 62, 85, 85, 98, 127, 131, 142, 163, 165, 174, 178, 186, 188, 208, 247, 252, 269, 286, 338], "ζ = 3/4*": [34, 36, 39, 48, 56, 65, 78, 81, 121, 122, 128, 145, 160, 161, 176, 178, 184, 190, 212, 244, 249, 271, 286, 339], "ζ = 1": [34, 34, 37, 42, 54, 60, 78, 80, 119, 126, 130, 148, 156, 161, 176, 178, 183, 191, 214, 244, 246, 270, 286, 339]}, "(0, ζ, 0)": {"ζ = 0": [0, 0, 0, 36, 39, 50, 67, 93, 93, 128, 129, 141, 172, 173, 175, 177, 182, 184, 208, 248, 249, 260, 283, 336], "ζ = 1/4*": [19, 21, 35, 36, 50, 55, 67, 91, 94, 128, 130, 141, 167, 170, 176, 179, 182, 186, 208, 246, 254, 259, 283, 336], "ζ = 1/2*": [31, 34, 38, 41, 64, 66, 82, 86, 92, 127, 129, 144, 159, 165, 176, 182, 183, 188, 209, 245, 255, 262, 284, 338], "ζ = 3/4*": [34, 37, 39, 43, 60, 65, 74, 86, 109, 127, 129, 148, 155, 162, 174, 181, 183, 190, 212, 244, 250, 268, 286, 338], "ζ = 1": [34, 34, 37, 42, 54, 60, 78, 80, 119, 126, 130, 148, 156, 161, 176, 178, 183, 191, 214, 244, 246, 270, 286, 339]}, "(0, 0, ζ)": {"ζ = 0": [0, 0, 0, 36, 39, 50, 67, 93, 93, 128, 129, 141, 172, 173, 175, 177, 182, 184, 208, 248, 249, 260, 283, 336], "ζ = 1/8*": [15, 16, 27, 37, 40, 52, 66, 92, 93, 129, 131, 141, 172, 172, 175, 175, 183, 185, 209, 248, 249, 261, 284, 337], "ζ = 1/4*": [25, 27, 39, 42, 45, 63, 66, 88, 91, 130, 134, 141, 167, 170, 174, 175, 184, 186, 210, 247, 250, 265, 286, 339], "ζ = 3/8*": [29, 32, 40, 49, 51, 61, 84, 85, 94, 125, 137, 141, 164, 168, 174, 175, 184, 187, 210, 245, 250, 268, 288, 341], "ζ = 1/2": [30, 33, 40, 51, 53, 61, 81, 86, 108, 114, 138, 141, 162, 168, 174, 175, 185, 188, 210, 244, 251, 270, 289, 342]}}, "density_of_states": {"bin_width_cm-1": 20, "percent_of_modes": [0, 10, 9, 8, 7, 3, 10, 6, 13, 9, 4, 0, 8, 4, 4, 0, 2, 2]}, "mean_frequency_cm-1": 150, "mean_frequency_by_element_cm-1": {"Cu": 115, "Hg": 58, "Ge": 191, "Se": 154, "S": 258}, "debye_temperature_of_the_mean_frequency_K": 288, "widest_gap_cm-1": 45, "branch_groups": [{"branches": 18, "range_cm-1": [0, 191], "kinetic_energy_percent": {"Se": 42, "Cu": 32, "Hg": 17}}, {"branches": 1, "range_cm-1": [205, 214], "kinetic_energy_percent": {"Se": 64, "Ge": 20, "S": 11}}, {"branches": 3, "range_cm-1": [239, 272], "kinetic_energy_percent": {"Ge": 38, "S": 31, "Se": 28}}, {"branches": 1, "range_cm-1": [283, 291], "kinetic_energy_percent": {"S": 81, "Cu": 12}}, {"branches": 1, "range_cm-1": [336, 342], "kinetic_energy_percent": {"S": 72, "Ge": 26}}], "zero_point_energy_meV_per_atom": 27.9, "vibrational_free_energy_meV_per_atom": {"50 K": 27, "100 K": 21, "200 K": -3, "298 K": -38, "600 K": -189, "1000 K": -448}, "vibrational_entropy_J_per_K_mol_atoms": {"50 K": 6.7, "100 K": 15.8, "200 K": 29.6, "298 K": 38.8, "600 K": 55.7, "1000 K": 68.3}, "isochoric_heat_capacity_J_per_K_mol_atoms": {"50 K": 9.5, "100 K": 16.9, "200 K": 22.2, "298 K": 23.6, "600 K": 24.6, "1000 K": 24.8}, "isochoric_specific_heat_at_298_K_J_per_g_K": 0.282, "mean_on_site_force_constant_N_per_m": {"Cu": 61, "Hg": 63, "Ge": 190, "Se": 128, "S": 137}, "rms_displacement_along_one_axis_at_298_K_Å": {"Cu": 0.136, "Hg": 0.15, "Ge": 0.094, "Se": 0.105, "S": 0.104}, "rms_displacement_along_one_axis_at_0_K_Å": {"Cu": 0.055, "Hg": 0.044, "Ge": 0.041, "Se": 0.043, "S": 0.051}, "rms_displacement_by_axis_at_298_K_Å": {"Cu": {"a": 0.136, "b": 0.131, "c": 0.138}, "Hg": {"a": 0.154, "b": 0.142, "c": 0.151}, "Ge": {"a": 0.096, "b": 0.095, "c": 0.093}, "Se": {"a": 0.107, "b": 0.103, "c": 0.108}, "S": {"a": 0.1, "b": 0.106, "c": 0.095}}}, "structure": {"cell": {"a": 8.075, "b": 8.102, "c": 6.767, "beta": 126.16}, "sites": [["Cu", "4b", 0, 0.2353, 0], ["Hg", "2a", 0.4936, 0, 0.4832], ["Ge", "2a", 0.9997, 0, 0.481], ["Se", "2a", 0.631, 0, 0.2065], ["Se", "4b", 0.1321, 0.2291, 0.7593], ["S", "2a", 0.0923, 0, 0.2219]], "relaxed_in": "r²SCAN", "starting_structure": "a calculated one from the Open Quantum Materials Database"}, "ground_state": {"method": "r²SCAN", "program": "dft", "energy_above_hull_meV_per_atom": 11, "magnetic_order": "none"}, "notes_on_the_results": {"notes": ["For the interpolation, each force constant is shared among its pair's periodic images, with weights that fall as the seventh power of their distance, and the shares are then adjusted to meet Born and Huang's conditions of rotational invariance and zero stress. That leaves the modes at the superlattice's own wavevectors as they were calculated.", "The zone's boundary is listed only where a wave doubles the cell. The softest mode there has 78% of its kinetic energy on Hg and 11% on Se, and moves the atoms mostly along a. Hg moves furthest.", "It's calculated as a metal, without LO–TO splitting, so if the real crystal has a gap, the top of each band of modes may be too low.", "The dispersion's lines are in the reciprocal axes of the conventional cell, and run from Γ up to the wave that doubles the primitive cell. A point with * is interpolated, which is least sure for the lowest branches, and can make a real mode imaginary, or an imaginary one real."]}, "run_times": {"this_property": ["r²SCAN single point, 121 runs: from 22 s (8 atoms, 576 k-points) to 2.1 min (16 atoms, 288 k-points) on 16 vCPUs, summing to 2.2 h.", "phonopy, phonon spectrum and thermal properties from given force constants (8 atoms): 2 s on 4 vCPUs (AMD EPYC).", "phonopy, phonon spectrum and thermal properties from given force constants (8 atoms): 2 s on 1 vCPU (Intel Xeon).", "phonopy, phonon density of states from given force constants (8 atoms): 1 s on 1 vCPU (Intel Xeon).", "phonopy, phonon dispersion from given force constants (8 atoms): 1 s on 1 vCPU (Intel Xeon).", "Together these used 35 vCPU-hours."]}}